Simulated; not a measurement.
{"formula": "BaAcBiO4", "space_group": "Imma", "property": "Bader charges", "method": {"name": "r²SCAN, with Bader's analysis of the density", "program": "our DFT code", "known_error": "In our tests on over 100 crystals, our DFT code's and VASP's mean charges of an element differed by 0.01 e in the median, and by about 0.3 e at most, in perchlorates, where our DFT code's match a calculation with all the electrons."}, "notes": ["A Bader charge is not an oxidation state: in a salt it's usually smaller, and in an alloy it also counts how the atoms share the space.", "Our own script averages the atoms' charges, and gives any maximum of the density on a bond between two like atoms of a non-metal or metalloid to those atoms.", "The values leave out spin–orbit coupling.", "The remaining notes are on the crystal's structure and ground state.", "With spin–orbit coupling a gap in r²SCAN is usually too narrow, so it needn't be nearer the real one than the gap without."], "values": {"mean_charges_e": {"Ba": 1.54, "Bi": 1.82, "Ac": 2.21, "O": -1.39}, "mean_basin_volumes_Å3": {"Ba": 30.3, "Bi": 19.4, "Ac": 22.9, "O": 18.3}}, "structure": {"cell": {"a": 7.298, "b": 7.679, "c": 10.423}, "sites": [["Ba", "4e", 0, 0.25, 0.624], ["Bi", "4c", 0.25, 0.25, 0.25], ["Ac", "4a", 0, 0, 0], ["O", "8h", 0, 0.038, 0.2402], ["O", "8i", 0.2201, 0.25, 0.0196]], "relaxed_in": "r²SCAN", "starting_structure": "a calculated one from the Alexandria database"}, "ground_state": {"method": "r²SCAN", "program": "our DFT code", "energy_above_hull_meV_per_atom": 128, "magnetic_order": "none"}, "notes_on_the_results": {"notes": ["The remaining notes are on the crystal's structure and ground state.", "Without spin–orbit coupling, a wide gap in r²SCAN of an oxide of Bi is typically within about 10% of the measured edge of absorption."]}, "run_times": {"this_property": ["Our DFT code, r²SCAN single point with Bader charges (14 atoms, 5×5×5 k-mesh): 30 s on 4 vCPUs (Intel Xeon)."]}}